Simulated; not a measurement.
{"formula": "CsNb(PO4)2", "space_group": "C2/m", "property": "surface energy and band edges", "of": {"face": "(1 1 -2)", "termination": "2 O, with O at 0.99 Å beneath it as cut"}, "method": {"name": "r²SCAN on a slab, with HSE06 for the band edges that are marked so", "program": "dft", "known_error": "In our tests on ten faces, ionisation energies were on average 0.4 eV off in HSE06 and 0.8 in r²SCAN, and up to 1.1 and 1.7 too low (MgO), and seven faces' affinities 0.3 and 0.4 eV off on average, and up to 0.9 and 1.2; the surface energy is untested."}, "notes": ["The band edges are the crystal's own, and leave out the face's states in the gap.", "The cut breaks 9.5 Cs–O (3.17 to 3.42 Å) and 3.2 Nb–O (1.97 Å) bonds per nm², for the two new faces together.", "The slab is bare and stoichiometric. A learned potential (PET-OMat) chose its cut and starting positions, from which r²SCAN relaxed it, with its middle held. A reconstruction may have been missed.", "The remaining notes are on the crystal's structure and ground state.", "In a wide-gap oxide of Ti, V, Nb, Ta, Mo or W, the gap in r²SCAN is typically 0 to 15% below the measured edge of absorption, by our tests."], "values": {"surface_energy_J_per_m2": 0.61, "ionisation_energy_eV": 8.15, "electron_affinity_eV": 4.97, "ionisation_energy_hse06_eV": 9.01, "electron_affinity_hse06_eV": 4.75, "gap_at_face_eV": 2.24, "filled_surface_states_above_valence_top_eV": 0.94, "tensile_surface_stress_averaged_over_directions_N_per_m": 0.4, "outer_atoms_move_out_from_slab_middle_A": {"O": -0.15}}, "structure": {"cell": {"a": 8.737, "b": 5.26, "c": 8.863, "beta": 93.48}, "sites": [["Cs", "2a", 0, 0, 0], ["Nb", "2c", 0, 0, 0.5], ["P", "4i", 0.3569, 0, 0.6924], ["O", "4i", 0.2114, 0, 0.5811], ["O", "4i", 0.322, 0, 0.8535], ["O", "8j", 0.0482, 0.264, 0.3517]], "relaxed_in": "r²SCAN", "starting_structure": "a measured one from the Crystallography Open Database", "slab": {"atoms": 72, "thickness_A": 19.2, "surface_cell": {"a": 5.1, "b": 12.46, "gamma": 93.6}}}, "ground_state": {"method": "r²SCAN", "program": "dft", "energy_above_hull_meV_per_atom": 0, "magnetic_order": "none"}, "run_times": {"this_property": ["The learned potential PET-OMat, first guess at the structure, which DFT may not use (12 atoms): 12 s on 4 vCPUs (AMD EPYC).", "The learned potential PET-OMat, screening and relaxations of candidate slabs, 3 runs (at most 128 atoms): from 2.1 min (1 face) to 11 min (12 faces) on 16 vCPUs (AMD EPYC), summing to 16 min.", "r²SCAN relaxation in a fixed cell, 6 runs (8 k-points, cell with vacuum): from 29 s (48 atoms, 9 steps) to 1.8 min (72 atoms, 9 steps) on 16 vCPUs (Intel Xeon), summing to 7.2 min.", "r²SCAN single point, 8 runs (cell with vacuum): from 12 s (48 atoms, 3 k-points) to 45 s (72 atoms, 12 k-points) on 16 vCPUs, summing to 4.1 min.", "r²SCAN single point, 4 runs: from 7 s (12 atoms, 64 k-points) to 49 s (48 atoms, 3 k-points, cell with vacuum) on 4 vCPUs, summing to 96 s.", "r²SCAN single point with band energies, 3 runs (72 atoms, cell with vacuum): from 85 s (8 k-points, bands at 22 k-points) to 1.9 min (8 k-points, bands at 18 k-points) on 16 vCPUs (Intel Xeon), summing to 5.1 min.", "r²SCAN single point with band energies, 2 runs (12 atoms, bands at 1 k-point): 9 s (30 k-points) and 9 s (32 k-points) on 4 vCPUs (Intel Xeon).", "HSE06 single point with band energies (12 atoms, 30 k-points, bands at 3 k-points): 15 s on 16 vCPUs (Intel Xeon).", "HSE06 single point, 3 runs (48 atoms, cell with vacuum): from 69 s (3 k-points) to 1.9 min (6 k-points) on 16 vCPUs (Intel Xeon), summing to 4.2 min.", "Together these used 10 vCPU-hours.", "These runs were for 3 cuts of its faces together."]}}